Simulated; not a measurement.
{"formula": "Y3Mg3Pt2Ag", "space_group": "P-62m", "property": "orbital make-up of the electronic states", "method": {"name": "r²SCAN, with Löwdin's projections of the states", "program": "our DFT code", "known_error": "In our tests on 61 crystals, our DFT code and VASP agreed within 0.05 eV on a centre and 1 point on a share nine times in ten, but another choice of orbitals often changes a share by 10 to 60% of itself, and typically moves a centre by 0.1 eV, or by 0.3 for an early metal's d and 0.7 for a metal's p."}, "notes": ["Our DFT code projects the states on free atoms' orbitals, made orthogonal by Löwdin's method, and our own script averages over energy, so counts and shares are approximate.", "A shell's centre is the mean energy of the middle 80% of its filled states, over all its element's atoms, and its marks are the means around their 10% and 90% points. Its count includes its share of the bonds, so a formally empty shell has one too.", "Energies are from the Fermi level, and states are counted down to −12 eV, or −17 for Y 4d. A shell may have gaps between its marks, so its centre is a mean and needn't be a level. Weight in a distant band can pull a mark far out, and the centre too.", "Densities of states are of both spins, and are converged to about 5%, except beside narrow peaks and in dips. Those at the Fermi level are averaged over about 0.1 eV, so beside a steep edge they take in its tail.", "The d shell of Y is wide enough to take in part of the neighbours' states, so its weight in the filled states and at the Fermi level can be too high.", "These states are calculated without spin–orbit coupling, which would split Pt 5d."], "caution": "Some of these results are doubtful; see the notes after them.", "values": {"filled_shells": {"Y 4d": {"electrons_per_atom": 2.2, "centre_eV": -2.2, "lower_mark_eV": -4.6, "upper_mark_eV": -0.2}, "Pt 5d": {"electrons_per_atom": 9.1, "centre_eV": -3.48, "lower_mark_eV": -4.0, "upper_mark_eV": -2.7}, "Ag 4d": {"electrons_per_atom": 9.8, "centre_eV": -5.61, "lower_mark_eV": -5.9, "upper_mark_eV": -5.2}}, "states_at_the_fermi_level_per_eV_per_atom": 0.77, "mean_states_per_eV_per_atom_in_ranges_from_the_fermi_level": {"−1.5 to 0 eV": 0.44, "−0.3 to 0 eV": 0.76, "0 to 0.3 eV": 0.73, "0 to 1.5 eV": 0.56}, "shares_at_the_fermi_level_percent": {"Y 4d": 55, "Pt 5d": 5, "Ag 4d": 1, "the rest": 40}, "states_at_the_fermi_level_per_eV_per_atom_of_its_element": {"Y 4d": 1.27, "Pt 5d": 0.16, "Ag 4d": 0.045}}, "structure": {"cell": {"a": 7.507, "c": 4.023}, "sites": [["Y", "3f", 0.4199, 0, 0], ["Mg", "3g", 0.7488, 0, 0.5], ["Pt", "2d", "1/3", "2/3", 0.5], ["Ag", "1a", 0, 0, 0]], "relaxed_in": "r²SCAN", "starting_structure": "a calculated one from the Open Quantum Materials Database"}, "ground_state": {"method": "r²SCAN", "program": "our DFT code", "energy_above_hull_meV_per_atom": 8, "magnetic_order": "none"}, "notes_on_the_results": {"notes": ["Within 1.5 eV of the Fermi level the density of states, per eV and atom and averaged over about 0.1 eV, is highest (0.79) at +0.05 eV. Within 1.5 eV of the Fermi level it is lowest (0.20) at −1.10 eV.", "The rest of the states lies in shells that aren't named, such as most elements' outer s, or in no orbital, as between the atoms. At the Fermi level it is so large that the named shells are a poor description. Most metals' empty p shells aren't projected on, so their neighbours' counts and shares take in part of that weight."]}, "run_times": {"this_property": ["Our DFT code, r²SCAN single point with density of states (9 atoms, 324 k-points, 1,600-point k-mesh for the density of states): 22 s on 16 vCPUs (AMD EPYC)."]}}